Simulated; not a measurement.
{"formula": "Sr5(PO4)3Cl", "space_group": "P6_3/m", "property": "refractive index and optical absorption", "method": {"name": "r²SCAN by independent particles, moved to HSE06's gap, without excitons, local fields, phonons or spin–orbit coupling", "program": "dft", "known_error": "In our tests on 54 crystals with direct gaps over 1.2 eV, it missed the refractive index measured below the gap by 3% on average, while Abbe numbers were about a quarter too high, and absorption near the edge was often only half the measured."}, "notes": ["The onsets share the error of HSE06's gap. In our tests on 19 crystals other than halides to which it gave over 6 eV, HSE06 missed the measured gap, mostly an edge of absorption, by 0.65 eV on average, and was usually too narrow.", "The remaining notes are on the crystal's structure and ground state.", "The gap in r²SCAN is typically 20 to 30% too narrow, by our tests."], "values": {"refractive_index_at_long_wavelengths": 1.67, "electronic_permittivity": 2.8, "refractive_index_at_589_nm": 1.69, "birefringence_at_long_wavelengths": 0.007, "birefringence_at_589_nm": 0.007, "abbe_number": 71, "onset_of_direct_absorption_at_1_per_μm_eV": 7.76, "onset_above_band_gap_eV": 0.84, "onset_of_direct_absorption_at_10_per_μm_eV": 8.14, "direct_absorption_at_589_nm_per_μm": 0, "efficiency_of_an_ideal_solar_cell_0.5_μm_thick_by_direct_absorption_percent": 0.0}, "measured": ["Measured: refractive index 1.655 (at 589 nm, in the basal plane).", "Measured: refractive index 1.65 (at 589 nm, along c).", "Measured: refractive index 1.655 (hexagonal, at 589 nm, along c)."], "structure": {"cell": {"a": 9.898, "c": 7.191}, "sites": [["Sr", "4f", "1/3", "2/3", 0.0012], ["Sr", "6h", 0.008, 0.2572, 0.25], ["P", "6h", 0.4073, 0.3721, 0.25], ["O", "6h", 0.1435, 0.6622, 0.25], ["O", "6h", 0.533, 0.1209, 0.25], ["O", "12i", 0.0894, 0.3561, 0.5763], ["Cl", "2b", 0, 0, 0]], "relaxed_in": "r²SCAN", "starting_structure": "a measured one from the Crystallography Open Database"}, "ground_state": {"method": "r²SCAN", "program": "dft", "energy_above_hull_meV_per_atom": 0, "magnetic_order": "none"}, "notes_on_the_results": {"notes": ["Every transition is moved up by 1.00 eV, which makes the least direct gap 7.03 eV, as in HSE06. The band gap in HSE06 is 6.92 eV, and without phonons nothing is absorbed between the two.", "The transition across r²SCAN's least direct gap, at Γ, is forbidden or nearly so: its Kane energy 2|p|²/m is under 0.01 eV. The first transition at that point whose mean Kane energy is 1 eV or more lies 1.07 eV higher.", "Direct absorption that is under 1 per μm, but can still matter in a thick piece, begins at the least direct gap of 7.03 eV.", "Some polarisation reaches 1 per μm at 7.70 eV, and at 7.82 eV all of them do, a spread of 0.13 eV. By axis, it is first reached at 7.82 eV across c and 7.70 eV along c.", "Up to 14 eV, the mean ε₂, smoothed by 0.1 eV, has a peak of 4.4 at 11.1 eV."]}, "run_times": {"this_property": ["HSE06 single point with band energies (42 atoms, 12 k-points, bands at 4 k-points): 42 s on 16 vCPUs (AMD EPYC).", "r²SCAN single point with independent-particle optics (42 atoms, 36 k-points, 332 bands, k·p interpolation between the k-points): 2.6 min on 4 vCPUs (AMD EPYC).", "r²SCAN single point with independent-particle optics (42 atoms, 36 k-points, 1 k-point for the optics, 138 empty bands): 24 s on 16 vCPUs (AMD EPYC).", "Together these used 28 vCPU-minutes."]}}